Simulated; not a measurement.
{"formula": "Ca4Pt3Bi8", "space_group": "P-4m2", "property": "Bader charges", "method": {"name": "r²SCAN+rVV10, with Bader's analysis of the density", "program": "our DFT code", "known_error": "In our tests on over 100 crystals, our DFT code's and VASP's mean charges of an element differed by 0.01 e in the median, and by about 0.3 e at most, in perchlorates, where our DFT code's match a calculation with all the electrons."}, "notes": ["Sites are numbered by element in the order of the structure's list, and are given only where an element's atoms differ by 0.05 e or more.", "A Bader charge is not an oxidation state: in a salt it's usually smaller, and in an alloy it also counts how the atoms share the space.", "Our own script averages the atoms' charges, and gives any maximum of the density on a bond between two like atoms of a non-metal or metalloid to those atoms.", "Electrons between the atoms, as in an electride, count as an atom's unless the density has a maximum there.", "The values leave out spin–orbit coupling."], "values": {"mean_charges_e": {"Ca": 1.39, "Pt": -1.09, "Bi": -0.28}, "charges_of_unlike_sites_e": {"Pt1": -1.0, "Pt2": -1.0, "Pt3": -1.28, "Bi1": -0.5, "Bi2": -0.55, "Bi3": -0.25, "Bi4": 0.16}, "mean_basin_volumes_Å3": {"Ca": 14.4, "Pt": 25.5, "Bi": 34.1}}, "structure": {"cell": {"a": 4.646, "c": 18.844}, "sites": [["Ca", "2g", 0, 0.5, 0.1153], ["Ca", "2g", 0, 0.5, 0.6118], ["Pt", "1a", 0, 0, 0], ["Pt", "1b", 0.5, 0.5, 0], ["Pt", "1c", 0.5, 0.5, 0.5], ["Bi", "2e", 0, 0, 0.2532], ["Bi", "2f", 0.5, 0.5, 0.2503], ["Bi", "2g", 0, 0.5, 0.4248], ["Bi", "2g", 0, 0.5, 0.9172]], "relaxed_in": "r²SCAN+rVV10", "starting_structure": "a calculated one from the Alexandria database"}, "ground_state": {"method": "r²SCAN+rVV10", "program": "our DFT code", "energy_above_hull_meV_per_atom": 71, "magnetic_order": "none"}, "run_times": {"this_property": ["Our DFT code, r²SCAN+rVV10 single point with Bader charges (15 atoms, 256 k-points): 41 s on 16 vCPUs (Intel Xeon)."]}}